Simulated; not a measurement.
{"what": "One Cl atom of 25 eV hits a monolayer of WS₂, along the normal, as an ion from a plasma would", "aimed_at": "a point 0.1 Å from the highest W atom", "series": "Other records change one of the energy, the projectile, the angle, the aim and the surface.", "method": "Born–Oppenheimer dynamics on r²SCAN forces from plane-wave PAW DFT in VASP, at a cutoff of 400 eV, with the PAW files S_GW, W_sv_GW and Cl_h, the Γ point, Gaussian smearing of 0.08 eV and no dipole correction. Our script moved the atoms by velocity Verlet, with a varying time step. The slab was relaxed in r²SCAN, to forces of 0.01 eV/Å, and starts at rest, with no thermal or zero-point motion. The Cl arrives as a neutral atom with 25 eV far from the surface, and stands for an ion that has been neutralised on its way in. It starts spin-polarised, and the total spin is free to change. Atoms over 7.1 Å to the side of the first contact have a weak friction, which takes up what would have spread sideways, unless the projectile has touched them or they're off their sites. Spin-polarised states are tried as atoms come loose. They're also tried every 70 steps while a bond is broken. From 87 fs on, up to 32 more trials come every four steps while a recoil of B, C, N, O, S, Se, Mo or W that has been torn from its bonds has no moment, or has come back with a high spin (when a lower one is tried), and up to 20 of them every ten steps while a bond is broken and there's no spin. A torn recoil counts as loose. If a trial's state is lower, and the atom or group that gains the moment is loose, that gets the difference back as motion, having been pulled back by too high a state. Otherwise the difference is lost. Whatever comes clear of the slab is taken out of the cell, and its energy is corrected for the rest of its way by calculating it and the slab apart. The run ends 60 fs after the last atom had 1 eV or was on its way out, or at a limit of time or steps. It goes on for up to 510 fs after the hardest collision while a halogen, or a projectile heavier than He, is driven in and most of the energy is potential, since it may then rebound. If a bond has changed, or the slab has gained or lost an atom, it's then relaxed with its back held, which is a sudden quench.", "surface": "The sheet has the bulk crystal's lattice, and hangs free. For this impact it was repeated sideways, to 2.25 times the area. The cell is W₃₆S₇₂, over 313 Å², and 3.1 Å thick.", "known_errors": "This is one trajectory, and no yield or mean. The first collision changes smoothly with the aim and the energy, but what leaves and what damage stays can change wholly with a shift of a few tenths of an Å, as a real surface's vibrations would bring. The surface is undamaged, where one under a plasma is soon disordered. The electrons stay in their ground state, so an ion's neutralisation energy and any heating of the electrons are left out. Along the part of its path that lies no more than 1 Å outside the slab, Lindhard and Scharff's formula puts the projectile's loss to them at 0.9 eV (3% of its energy), which is only a rough guide for so slow an atom, and ignores the slab's gap, which should lessen it. The usual cells' sizes and frictions were tested with the learned potential NEP89 and a ZBL repulsion, on 780 impacts of Ar at 25 to 75 eV on 13 surfaces, against cells of about 800 to 1,500 atoms, which for the amorphous ones were wider but no deeper. The projectile's fate was the same in 97%, and the energy that it kept differed by a mean 0.4% of the impact's. Where either cell lost an atom off its top, both lost as many in about 70%. The counts of broken bonds differed by 28% of their mean. The sheet has no substrate, which would stiffen it, and could catch or send back what passes through. This sort of impact hasn't been checked against measurements.", "doubts": ["Some of these results are doubtful; see the notes after them."], "depths": "Depths count down from the host's top, which is the highest atom of its own elements in the slab at rest, outside any loose molecule, and are negative above that. Bonds are judged by distance.", "first_atoms_near_the_line_of_flight_in_r²SCAN": [{"atom": "S", "depth_Å": 0.0, "off_the_line_by_Å": 1.77, "bonded_to": "3 W", "its_shortest_bond_Å": 2.41, "Bader_charge_e": -0.7}, {"atom": "S", "depth_Å": 0.0, "off_the_line_by_Å": 1.8, "bonded_to": "3 W", "its_shortest_bond_Å": 2.41, "Bader_charge_e": -0.7}, {"atom": "S", "depth_Å": 0.0, "off_the_line_by_Å": 1.93, "bonded_to": "3 W", "its_shortest_bond_Å": 2.41, "Bader_charge_e": -0.7}, {"atom": "W", "depth_Å": 1.56, "off_the_line_by_Å": 0.1, "bonded_to": "6 S", "its_shortest_bond_Å": 2.41, "Bader_charge_e": 1.41}], "outcome_in_r²SCAN": "The Cl is reflected, and keeps 4.85 eV (19.4% of its energy). Nothing else leaves within 701 fs. No bond is left broken or new.", "the_trajectory_in_r²SCAN": {"fs": 701, "steps": 269, "the_projectile's_greatest_depth_Å": -0.03, "its_closest_approaches_Å": {"S": 1.88, "W": 1.66}, "falls_to_a_lower_electronic_state": ["0.03 eV at 184 fs", "0.07 eV at 245 fs", "0.03 eV at 582 fs"], "what_came_clear": [{"what": "Cl", "through": "the top", "clear_after_fs": 130, "kinetic_energy_far_away_eV": 4.85, "degrees_from_the_normal": 32, "turned_by_degrees": 148, "cost_of_the_rest_of_its_way_when_taken_out_eV": 0.35}], "greatest_kinetic_energy_of_one_of_the_slab's_atoms_eV": {"S": {"in_the_trajectory": 3.31, "from_a_head-on_collision_of_two_free_atoms": 24.94}, "W": {"in_the_trajectory": 4.4, "from_a_head-on_collision_of_two_free_atoms": 13.55}}, "where_the_energy_is_at_the_end_eV": {"the_motion_of_all_that_left": 4.85, "the_motion_of_all_that_stayed": 7.94, "potential_energy": 10.15, "taken_up_by_friction": 1.88, "lost_in_changes_of_electronic_state": 0.14, "lost_by_the_total's_error": 0.05}, "some_steps": {"columns": ["fs", "the projectile's depth, Å", "its kinetic energy, eV", "its nearest atom, Å", "the slab's kinetic energy, eV", "the potential energy, eV"], "rows": [[0.8, -3.26, 25.35, "S 3.71", 0.0, -0.35], [6.1, -2.63, 25.39, "S 3.17", 0.0, -0.39], [11.5, -2.0, 24.74, "S 2.67", 0.0, 0.26], [17.0, -1.37, 21.77, "S 2.24", 0.04, 3.19], [23.2, -0.75, 15.41, "S 1.94", 0.73, 8.88], [33.0, -0.07, 1.79, "W 1.68", 5.07, 18.23], [34.7, -0.04, 0.34, "W 1.66", 6.14, 18.63], [48.3, -0.57, 6.92, "S 2.46", 9.07, 9.02], [68.7, -1.78, 6.95, "S 2.87", 6.91, 11.18], [89.6, -2.94, 6.28, "S 2.91", 5.24, 13.52], [100.6, -3.5, 5.8, "S 2.99", 6.02, 13.21], [123.6, -4.59, 5.25, "S 3.69", 8.42, 11.34], [166.2, null, null, null, 8.33, 11.8], [670.7, null, null, null, 5.98, 12.24]]}}, "the_hardest_collision": {"about": "The step with the greatest force on the projectile, before anything had left. Its potential energy counts from the slab at rest and the projectile far away, and is a single point in each method on r²SCAN's structures.", "fs": 34.7, "depth_Å": -0.04, "nearest_atom": "W", "distance_Å": 1.66, "r²SCAN_force_eV_per_Å": 43.0, "the_projectile's_kinetic_energy_eV": 0.34, "potential_energy_eV": {"r²SCAN": 18.63, "r²SCAN+rVV10": 18.42, "PBEsol": 17.0, "RPBE": 19.09}, "the_methods'_spread": "2.09 eV, which is 8% of the impact's energy"}, "starting_structure": {"about": "36 atoms at and beneath the first contact, relaxed in r²SCAN. All places are in Cartesian Å, with x and y from the aim, and z from the host's top. The line of flight crosses x = y = 0 at z = -1.56.", "cell": [[-9.512, 16.475, 0.0], [-9.512, -16.475, 0.0], [0.0, 0.0, 17.1]], "r²SCAN_gap_on_these_k-points_eV": 2.03, "atoms": ["S 1.49 -0.95 0.00", "S -0.09 1.80 0.00", "S -1.68 -0.95 0.00", "S 3.08 1.80 0.00", "S -0.09 -3.69 0.00", "S -3.26 1.80 0.00", "S 4.66 -0.95 0.00", "S 1.49 4.54 0.00", "S 3.08 -3.69 0.00", "S -1.68 4.54 0.00", "S -3.26 -3.69 0.00", "S -4.85 -0.95 0.00", "W -0.09 -0.03 -1.56", "W 3.08 -0.03 -1.56", "W 1.49 2.71 -1.56", "W 1.49 -2.78 -1.56", "W -1.68 2.71 -1.56", "W -1.68 -2.78 -1.56", "W -3.26 -0.03 -1.56", "W 4.66 2.71 -1.56", "W 4.66 -2.78 -1.56", "W -0.09 5.46 -1.56", "W -0.09 -5.53 -1.56", "W -4.85 2.71 -1.56", "S 1.49 -0.95 -3.13", "S -0.09 1.80 -3.13", "S -1.68 -0.95 -3.13", "S 3.08 1.80 -3.13", "S -0.09 -3.70 -3.13", "S -3.26 1.80 -3.13", "S 4.66 -0.95 -3.13", "S 1.49 4.54 -3.13", "S 3.08 -3.70 -3.13", "S -1.68 4.54 -3.13", "S -3.26 -3.70 -3.13", "S -4.85 -0.95 -3.13"]}, "notes_on_the_results": {"doubts": ["The run reached its limit of time at 701 fs, while an atom was still fast or loose or might rebound, so more might yet have happened."]}, "run_times": ["r²SCAN relaxation in VASP (108 atoms): 1,420 s on 32 vCPUs (Intel Xeon).", "single points of a free atom or molecule in VASP, in several spin states (r²SCAN) (1 atoms): 28 s on 16 vCPUs (AMD EPYC).", "a leg of a r²SCAN trajectory in VASP, 12 runs (109 atoms): 4,104 to 8,848 s each on 32 vCPUs (AMD EPYC, Intel Xeon).", "single points in VASP (r²SCAN, r²SCAN+rVV10, PBEsol, RPBE), 2 runs (108 to 109 atoms): 535 to 1,203 s each on 32 vCPUs (AMD EPYC, Intel Xeon).", "single points of a free atom or molecule in VASP, in several spin states (r²SCAN, r²SCAN+rVV10, PBEsol, RPBE) (1 atoms): 68 s on 16 vCPUs (AMD EPYC).", "r²SCAN single point in VASP, with Bader's charges by critic2 (108 atoms): 315 s on 32 vCPUs (AMD EPYC)."]}